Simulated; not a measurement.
{"formula": "CsNaNbBr6", "space_group": "P-31c", "property": "magnetic ground state among collinear orders", "method": {"name": "r²SCAN+rVV10", "program": "dft", "known_error": "On insulators without a U in our tests, it told rightly whether a magnet has a net moment or is an antiferromagnet in 124 of 135, missed measured ordered moments by 0.4 μB on average, and gave an order to 9 of 22 that really have none. Its competing phases and elements may have used any of our builds. Put on one zero, their energies agreed within 0.13 meV per atom in nine of ten, but about one magnetic run in fifty ended in another state."}, "notes": ["The moments are spins alone, and a site's is that within a sphere whose radius is about 0.4 of its atom's shortest bond. That holds only a third to three quarters of a 4d or 5d ion's spin.", "Without a U, the gap in r²SCAN+rVV10 of a compound with moments on an open d shell can be several times too narrow."], "caution": "Some of these results are doubtful; see the notes after them.", "values": {"magnetic_order": "ferromagnetic", "kind_of_order_is_decided_in_this_method": false, "net_moment_μB_per_formula_unit": 1.0, "magnetisation_T": 0.033, "site_moments_μB": {"Nb": 0.7}, "list_of_orders_from_another_structure_or_filling": [{"order": "parallel spins", "energy_meV_per_magnetic_atom": 0}, {"order": "spins opposed in none of the Nb–Nb pairs at 7.13 Å and half at 8.89 Å", "energy_meV_per_magnetic_atom": 0.0}, {"order": "spins opposed in none of the Nb–Nb pairs at 7.13 Å and all at 8.89 Å", "energy_meV_per_magnetic_atom": 0.1}, {"order": "spins opposed in half of the Nb–Nb pairs at 7.13 Å and all at 8.89 Å", "energy_meV_per_magnetic_atom": 0.2}, {"order": "spins opposed in all of the Nb–Nb pairs at 7.13 Å and none at 8.89 Å", "energy_meV_per_magnetic_atom": 2.0}]}, "structure": {"cell": {"a": 7.141, "c": 15.787}, "sites": [["Cs", "2b", 0, 0, 0], ["Na", "2c", "1/3", "2/3", 0.25], ["Nb", "2d", "2/3", "1/3", 0.25], ["Br", "12i", 0.0337, 0.3796, 0.6542]], "relaxed_in": "r²SCAN+rVV10", "starting_structure": "a calculated one from the Alexandria database"}, "ground_state": {"method": "r²SCAN+rVV10", "program": "dft", "energy_above_hull_meV_per_atom": 89}, "notes_on_the_results": {"notes": ["By their coarse meshes of k-points, the list's energies can be several meV off.", "The runs in the list of orders had another structure, spin state or filling of the orbitals than the ground state, so their energies don't measure the coupling of its spins.", "The magnetic order is undecided, since the lowest states are too close to rank with confidence. One of them has opposed spins and no net moment, and the values are for another.", "This is the lowest state found from 16 collinear starts. The list's distances and energies, per Nb, are from rougher runs with fewer k-points, on one structure close to the final one. With the two compared states relaxed and with the full k-points, the best other state (spins opposed in none of the pairs at 7.13 Å and all at 8.89 Å) lies 0.1 meV per Nb higher. The gap depends on the order: in r²SCAN+rVV10 and on the same k-points, another state, with opposed spins and no net moment, has a gap that is 0.05 eV wider. In the rougher runs, an opposed order at +0.2 meV per Nb has a gap in r²SCAN+rVV10 that is 0.18 eV wider than parallel spins'. The list leaves out further states, from +0.2 up.", "Parallel spins gain 106 meV per Nb on leaving the crystal's symmetry, under which the electrons share a degenerate level's orbitals equally. That comes from filling some of those orbitals rather than others, together with the distortion, and mostly from the filling if the atoms hardly move.", "A distortion to a lower symmetry strains the crystal by up to 0.4% and shifts atoms by up to 0.04 Å, which is averaged out in the structure that is given. Before that averaging, Nb has 6 Br (2 at 2.57, 2 at 2.59 and 2 at 2.60 Å)."]}}